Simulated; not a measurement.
{"formula": "TlPuVCl6", "space_group": "P-31c", "property": "electric field gradients and quadrupole couplings", "method": {"name": "r²SCAN+U (U = 1 eV on Pu and 1 eV on V)", "program": "dft", "known_error": "In our tests on 74 crystals, none a known magnet or with a U, 83 quadrupole couplings lay typically 10% from the measured ones, but small ones can be far off, and in four salts with nearly degenerate d orbitals Fe's Mössbauer splittings were mostly 1.6 to 3 times too large."}, "notes": ["The gradients are for atoms at rest. Vzz is the tensor's principal value of largest size. A coupling is the size of eQVzz/h, for the isotope's tabulated quadrupole moment Q (Stone, IAEA, INDC(NDS)-0833, 2021).", "Spin–orbit coupling is left out, which can move the gradients at and beside Tl and Pu. In our tests it moved some heavy elements' by next to nothing, and Bi's in Bi₂Se₃ by over half.", "We haven't compared a gradient at Tl with measurement, so the known error doesn't cover it.", "The remaining notes are on the crystal's structure and ground state.", "In our tests on five chlorides and bromides, the gap in r²SCAN with a U was up to 1.5 eV too narrow.", "r²SCAN+U can choose the wrong magnetic order, or give one to a crystal that really has none."], "caution": "The crystal's structure or ground state is in some doubt; see the notes after the results.", "values": {"sites": {"Tl": {"Vzz_1e21_V_per_m2": -3.89, "asymmetry": 0.2}, "Pu": {"Vzz_1e21_V_per_m2": null}, "V": {"Vzz_1e21_V_per_m2": -0.169, "asymmetry": 0.68, "isotope": "51V", "quadrupole_coupling_size_MHz": 0.213, "highest_NQR_line_MHz": 0.043}, "Cl": {"Vzz_1e21_V_per_m2": -5.79, "asymmetry": 0.48, "isotope": "35Cl", "quadrupole_coupling_size_MHz": 11.4, "highest_NQR_line_MHz": 5.94}}}, "structure": {"cell": {"a": 6.823, "c": 13.94}, "sites": [["Tl", "2b", 0, 0, 0], ["Pu", "2c", "1/3", "2/3", 0.25], ["V", "2d", "2/3", "1/3", 0.25], ["Cl", "12i", 0.0253, 0.3777, 0.6446]], "relaxed_in": "r²SCAN+U (U = 1 eV on Pu and 1 eV on V)", "starting_structure": "a calculated one from the Alexandria database"}, "ground_state": {"method": "r²SCAN+U", "program": "dft", "energy_above_hull_meV_per_atom": 38, "magnetic_order": "antiferromagnetic"}, "notes_on_the_results": {"notes": ["In 10²¹ V/m², Vzz comes out as +14.8 (asymmetry 0.04) at Pu. That isn't given as a value, since the f shell may be partly filled, and this calculation can't be relied on for which of its orbitals are filled.", "By Löwdin's projections, Cl's p orbital along the axis of Vzz holds 1.89 electrons, and the two across it 1.78 each on average. These counts move charge from anions to cations, so they compare only between sites with like neighbours, and to about 0.03 electron. In our tests an imbalance of under 0.2 electron followed the gradient poorly.", "The gradients are those of the magnetic state, whose order, uneven filling of the orbitals or slight distortion can give a site a gradient or an asymmetry that the structure's symmetry forbids. Where it makes a site's atoms differ, the largest is given. Vzz runs from −5.79 to −5.29 at Cl. An NQR line leaves out the hyperfine field of that order, which would split it.", "The remaining notes are on the crystal's structure and ground state.", "The ground state's moments on plutonium are the spins alone, without the orbital moments that spin–orbit coupling brings. The real moments on plutonium, and their order, may be quite different, or they may vanish.", "An order of the f orbitals shifts atoms by up to 0.02 Å, which is averaged out in the structure that is given.", "The electrons with a U may settle in several states, and this is the lowest that a search found in this cell.", "The ground state's band edges weren't searched for again with spin–orbit coupling, so its gap with that may be too wide."]}, "run_times": {"this_property": ["r²SCAN+U single point with electric field gradients (36 atoms, 32 k-points, spin-polarised): 2.9 min on 16 vCPUs (Intel Xeon).", "r²SCAN+U single point (36 atoms, 32 k-points, spin-polarised): 2.6 min on 16 vCPUs (Intel Xeon).", "Together these used 88 vCPU-minutes."]}}